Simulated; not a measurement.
{"film": "amorphous In–Zn oxide (In:Zn = 1:2)", "defect": "one added H", "series": "Added H atoms in amorphous In–Zn oxide (In:Zn = 1:2), from site to site", "method": "Plane-wave PAW DFT in our DFT code, at the one k-point (¼, ¼, ¼) and at the film's own fixed lattice. r²SCAN found the structures, with the middle of a smooth cutoff at 330 eV in the searches and then at 540 eV. HSE06, DD-PBE0 and HISS are single points at those structures, at 510 eV. DD-PBE0 has 1/ε∞ = 0.249 of exact exchange, by the film's calculated ε∞, and HISS is a double range-separated hybrid. An even number of electrons was relaxed without spin, and then tested for a lower magnetic state in r²SCAN, but in the hybrids only at saddles with a narrow gap. \"HSE06, relaxed\" is no single point, but has each structure converged again in HSE06. At each charge DFT relaxed starting structures about the site, and for a full shell that stayed there a learned potential proposed more. The lowest form at the site was taken, which needn't be the lowest in the cell. Where hops were searched, it then settled, step by step, into any lower minimum that it reaches with its electrons kept, either over less than 0.2 eV or, if that minimum is no hop away, by a way no higher than its lowest hop. Values are for the settled form unless they say otherwise. H was searched throughout one sphere, of radius 3.5 Å about an O, so its forms lie at different places. At +1 it's a hydroxyl. At −1 it was searched as H⁻ on metal, and separately as a hydroxyl beside two electrons that metals trap within 4.2 Å of the H, and a level takes the lower of those in each method unless it says otherwise. That second search mostly began by drawing two metals together as the O between them made way. It had no learned potential, hops or settling, so how fast its form arises is unknown, and charge 0 wasn't started from it. A hop moves an O or H by over 1.5 Å to another site, or changes what an H is bonded to. It keeps any trapped electrons at every minimum and saddle on its way, and in r²SCAN has a barrier back of at least 0.15 eV. Its barrier is r²SCAN's highest saddle over the start, with no zero-point energy or correction for images. Where it has several, those within 0.1 eV of that one were tested too, and some lower ones, as where its prefactor is large. Its rate adds the waiting time over any of them that lengthens the wait by a quarter or more in some method. An untested one may still be the slowest. A rate is along that one way, and counts no time in any minimum but the start. A hop's end may fall further. A single hop may be undone, so these aren't the activation energies of diffusion. Climbing-image nudged elastic bands (NEBs) ran towards the likeliest neighbouring minima. A saddle was sought at each hump, and any that converged was relaxed down both sides, until saddles, or NEBs with no hump, joined the two ends, or a few rounds had run. The lowest hops found are given, with each sort of end in turn. Rates are from harmonic transition-state theory with quantum modes and no thermal expansion, times Skodje and Truhlar's tunnelling factor for a parabolic barrier. A prefactor is one saddle's rate divided by exp(−barrier/kT), so it includes the zero-point energy, which the barrier leaves out. Every method's rate has r²SCAN's prefactor, in which any other mode within 15 cm⁻¹ of zero counts as 15. The modes are the whole cell's, at the lower cutoff. Structures and charges are r²SCAN's. In, Ga and Zn count as bonded to O within 2.65, 2.35 and 2.5 Å, and to H within 2.45, 2.2 and 2.25. A bond to O is broken or made if it passes that by 0.15 Å on both sides. Coordinates are in Å from the O, the vacant site, the H or the middle of two H.", "film's_making": "The film is modelled by 7 cubic, periodic and stoichiometric cells of 156 atoms, with no surface and no hydrogen of their own. A learned potential cooled each from a melt, at 10 K/ps from 1,900 to 700 K, at no pressure. 1 more of this film's cells was dropped for beginning to crystallise. r²SCAN relaxed the cells to zero pressure, though a cube keeps a shear stress of about 1 GPa, and aged them: it put a vacancy (neutral, and +2) or a proton at each O, or a hydride beside each metal atom, relaxed, undid that and relaxed again, and kept any form that was over 0.04 eV lower with no O–O or metal–metal bond. A wider search can still find lower ones. A sputtered or ALD film isn't made so, and its structure may differ.", "known_errors": "At 34 sites r²SCAN's search was repeated with twice the effort and another seed. Of their 50 lowest barriers, 37 stayed within 0.05 eV. The rest moved by a median of 24%, and three several-fold, mostly as the defect began in another form. At the full cutoff and with opposite finite differences, 12 hops' r²SCAN prefactors moved by 0.08 of a decade (root mean square; 20%), but the harmonic approximation itself wasn't tested. Converged again in cells eight times as large, in r²SCAN at the lower cutoff, 61 barriers moved by 0.10 eV (root mean square; 12% of their mean), and most where the defect rearranges the film widely. Nine more had saddles whose filled level lay over r²SCAN's conduction edge or within 0.3 eV of it, and at least four of those ionised. Even with their electrons kept at the defect, the nine fell by 25% on average (17% in HSE06 at those structures), and two by over 75%. At the same structures, 31 r²SCAN barriers differed in VASP by 0.05 eV (root mean square; 6%). Against the RPA at the same structures, 36 barriers of defects with H were on average 12% lower in r²SCAN, and 7 to 8% in HSE06 and DD-PBE0, while HISS's scattered by 12%. For 24 of bare vacancies, the root mean square difference was 5% in HSE06 and DD-PBE0, 10% in r²SCAN and 14% in HISS. ", "lab_check": "We found no measurement of single hops in a film, or of H⁻'s, so only H⁺'s long-range diffusion was tested. For H⁺ in crystalline In₂O₃, HSE06's diffusivity at 450 °C was 6 times the measured one, within our bar of 30 times, but its activation energy was 44% (0.21 eV) too high, which misses our bar of 25%. In amorphous InGaZnO₄, HSE06's diffusivity (a geometric mean of eight cells) was off from four measured ones by a factor of 12 (from the logarithms' root mean square), within the bar of 30, being about 12 times too low at 100 °C and 19 times too high at 400. Its activation energy was 54% (0.44 eV) over the slope through those four, which misses the bar of 25%, and the other methods' were 46 to 68% over. The search was widened after the first comparison, in which HSE06 had a factor of 14 and 61%. The four are from one study, by way of a later paper's figure, of films rich in H whose ratio we took to be 1:1:1, and don't lie on one line: deuterium's slope up to 200 °C is 0.89 eV, and H's from 300 °C is 1.29. In crystalline ZnO, where we set no bar as measured slopes disagree, HSE06's diffusivity at 300 °C was about 85 times two measured ones, which traps may lower. Models of films' anneals and transistors' drift that were built on like calculations have missed their tests against measurements.", "cell": {"atoms": "In24 Zn48 O84", "side_Å": 12.61, "film's_density_g/cm³": 6.17}, "site": "cell 6, site 135, an O that was chosen at random, apart from its cell's others", "charges": [{"charge": "+1", "start": {"hydrogen_is": "a hydroxyl", "hydrogen": [{"nearest_O_Å": 1.06, "next_O_Å": 1.42, "between_those_O_Å": 2.47, "nearest_O's_metals": "Zn at 1.89 Å (4 O), Zn at 1.94 Å (4 O), Zn at 2.05 Å (4 O)", "Bader_charge_e": 0.63}]}, "search": "32 relaxations at neighbouring places, 67 NEBs and 77 saddles", "hops": [{"hop": "the proton moves to another O", "saddles_on_the_way": 2, "H_moves_Å": [3.62], "film's_change": {"furthest_move": "Zn by 1.15 Å", "move_over_0.5_Å": "3 Zn and 3 O", "bonds_broken": "2 In–O and 2 Zn–O", "bonds_made": "1 In–O and 4 Zn–O"}, "saddle": {"its_unstable_mode_moves_most": "H", "hydrogen": [{"nearest_O_Å": 1.221, "next_O_Å": 1.29, "between_those_O_Å": 2.51, "nearest_O's_metals": "Zn at 1.94 Å (4 O), Zn at 2.10 Å (4 O), In at 2.28 Å (5 O)", "Bader_charge_e": 0.6}], "atoms_within_3.5_Å_of_the_moving_H_xyz": "H 0.00 0.00 0.00; O -0.41 -1.01 -0.56; O 0.47 0.99 0.69; Zn 1.47 -1.60 0.16; Zn -2.11 -1.11 0.37; O 0.79 -1.36 2.02; O 2.46 -0.28 -0.93; Zn -1.03 2.23 0.99; In 2.01 1.79 -0.48; Zn 0.81 0.53 2.60; O -2.29 0.74 1.48; Zn -0.88 1.69 -2.30; O 1.03 1.75 -2.42; O -1.38 2.85 -0.84; In -0.36 -2.70 -2.08; Zn 1.80 0.05 -2.94; Zn -0.87 -2.09 2.64", "imaginary_wavenumber_cm⁻¹": 1165}, "end": {"hydrogen_is": "a hydroxyl", "hydrogen": [{"nearest_O_Å": 1.032, "next_O_Å": 1.5, "between_those_O_Å": 2.47, "nearest_O's_metals": "Zn at 1.98 Å (4 O), Zn at 1.99 Å (4 O), In at 2.12 Å (5 O)", "Bader_charge_e": 0.63}]}, "end_over_the_start_eV": {"r²SCAN": 0.25, "HSE06": 0.33, "DD-PBE0": 0.33, "HISS": 0.41, "HSE06, relaxed": 0.31}, "barrier_eV": {"r²SCAN": 0.92, "HSE06": 1.08, "DD-PBE0": 1.08, "HISS": 1.31, "HSE06, relaxed": 1.08}, "barrier's_range_across_methods": {"eV": 0.4, "percent_of_their_mean": 36}, "zero-point_change_eV": -0.17, "rates": {"100 °C": {"prefactor_THz": 41000.0, "log10_of_the_rate_per_second": {"r²SCAN": 4.2, "HSE06": 2.0, "DD-PBE0": 2.0, "HISS": -1.1, "HSE06, relaxed": 2.0}, "range_in_decades": 5.4, "H's_rate_over_D's": 4.5}, "250 °C": {"prefactor_THz": 9200.0, "log10_of_the_rate_per_second": {"r²SCAN": 7.1, "HSE06": 5.5, "DD-PBE0": 5.5, "HISS": 3.3, "HSE06, relaxed": 5.5}, "range_in_decades": 3.8, "H's_rate_over_D's": 2.6}, "400 °C": {"prefactor_THz": 4900.0, "log10_of_the_rate_per_second": {"r²SCAN": 8.8, "HSE06": 7.6, "DD-PBE0": 7.6, "HISS": 5.9, "HSE06, relaxed": 7.6}, "range_in_decades": 3.0, "H's_rate_over_D's": 2.0}}, "notes": ["Its prefactor is unusually large, as the modes are much softer at the saddle. The harmonic rate may be too high, or another of its saddles may limit it."]}, {"hop": "the proton moves to another O", "saddles_on_the_way": 3, "at_the_highest": "H turns on its O", "H_moves_Å": [2.99], "film's_change": {"furthest_move": "Zn by 1.12 Å", "move_over_0.5_Å": "1 Zn and 1 O", "bonds_broken": "1 Zn–O", "bonds_made": "1 Zn–O"}, "saddle": {"its_unstable_mode_moves_most": "H", "hydrogen": [{"nearest_O_Å": 0.965, "next_O_Å": 1.92, "between_those_O_Å": 2.78, "nearest_O's_metals": "Zn at 1.83 Å (4 O), Zn at 1.90 Å (4 O)", "Bader_charge_e": 0.6}], "atoms_within_3.5_Å_of_the_moving_H_xyz": "H 0.00 0.00 0.00; O -0.18 0.50 0.80; O 0.21 0.01 -1.91; Zn 1.02 -1.59 -1.10; Zn -0.32 1.79 -1.38; Zn -1.76 0.38 1.73; Zn 0.98 1.79 1.57; O -0.10 -2.62 0.14; O 2.59 -1.36 0.35; O 0.74 2.92 -0.12; O 1.07 -1.12 3.02; Zn -1.46 -0.46 -3.04; In 1.47 -2.66 1.71", "imaginary_wavenumber_cm⁻¹": 246}, "end": {"hydrogen_is": "a hydroxyl", "hydrogen": [{"nearest_O_Å": 1.028, "next_O_Å": 1.48, "between_those_O_Å": 2.46, "nearest_O's_metals": "In at 2.11 Å (6 O), Zn at 2.11 Å (4 O), In at 2.12 Å (5 O)", "Bader_charge_e": 0.63}]}, "end_over_the_start_eV": {"r²SCAN": 0.39, "HSE06": 0.45, "DD-PBE0": 0.44, "HISS": 0.52, "HSE06, relaxed": 0.45}, "barrier_eV": {"r²SCAN": 0.99, "HSE06": 1.04, "DD-PBE0": 1.04, "HISS": 1.11, "HSE06, relaxed": 1.04}, "barrier's_range_across_methods": {"eV": 0.12, "percent_of_their_mean": 11}, "zero-point_change_eV": -0.03, "other_saddles_that_slow_it": [{"over_r²SCAN's_highest_eV": {"r²SCAN": -0.03, "HSE06": -0.04, "DD-PBE0": -0.04, "HISS": -0.05}, "imaginary_wavenumber_cm⁻¹": 85, "zero-point_change_eV": 0.0, "prefactor_THz": {"100 °C": 11.0, "250 °C": 15.0, "400 °C": 19.0}}], "rates": {"100 °C": {"prefactor_THz": 110.0, "log10_of_the_rate_per_second": {"r²SCAN": 0.0, "HSE06": -0.5, "DD-PBE0": -0.5, "HISS": -1.4, "HSE06, relaxed": -0.6}, "range_in_decades": 1.4, "H's_rate_over_D's": 0.7}, "250 °C": {"prefactor_THz": 140.0, "log10_of_the_rate_per_second": {"r²SCAN": 3.9, "HSE06": 3.5, "DD-PBE0": 3.5, "HISS": 2.8, "HSE06, relaxed": 3.5}, "range_in_decades": 1.0, "H's_rate_over_D's": 0.7}, "400 °C": {"prefactor_THz": 160.0, "log10_of_the_rate_per_second": {"r²SCAN": 6.0, "HSE06": 5.7, "DD-PBE0": 5.7, "HISS": 5.2, "HSE06, relaxed": 5.7}, "range_in_decades": 0.8, "H's_rate_over_D's": 0.8}}, "notes": ["Its rates, and H's over D's (in r²SCAN), count the other saddle given too, while the barrier and the prefactor beside them are those of r²SCAN's highest alone. A height over it is from single points at both saddles, as the search left them, with spin tested only at a narrow gap. Relaxed HSE06 takes HSE06's."]}, {"hop": "the proton moves to another O", "saddles_on_the_way": 5, "at_the_highest": "a rearrangement on the way", "H_moves_Å": [2.83], "film's_change": {"furthest_move": "Zn by 1.07 Å", "move_over_0.5_Å": "1 Zn and 2 O", "bonds_broken": "2 Zn–O", "bonds_made": "2 Zn–O"}, "saddle": {"its_unstable_mode_moves_most": "Zn", "hydrogen": [{"nearest_O_Å": 0.973, "next_O_Å": 2.3, "between_those_O_Å": 2.61, "nearest_O's_metals": "Zn at 1.86 Å (4 O), Zn at 1.94 Å (4 O), Zn at 2.10 Å (4 O)", "Bader_charge_e": 0.57}], "moving_O's_metals": "Zn at 1.95 Å (4 O), In at 2.10 Å (5 O), In at 2.19 Å (5 O)", "atoms_within_3.5_Å_of_the_moving_O_xyz": "O 0.00 0.00 0.00; Zn 1.04 1.34 -0.96; In -1.83 -0.71 -0.75; In 1.76 -0.46 1.22; Zn -1.14 2.08 1.26; Zn 0.80 -2.39 -1.30; O 0.15 2.87 0.16; O 2.82 0.92 -0.19; O 2.48 -1.79 -0.32; O -1.10 -2.76 -0.80; O 1.43 1.19 2.45; O -1.23 -0.57 -2.84; O -2.94 -0.98 1.01; O 0.68 2.23 -2.59", "imaginary_wavenumber_cm⁻¹": 91}, "end": {"hydrogen_is": "a hydroxyl", "hydrogen": [{"nearest_O_Å": 0.977, "next_O_Å": 2.1, "between_those_O_Å": 3.05, "nearest_O's_metals": "Zn at 2.06 Å (4 O), In at 2.19 Å (5 O), In at 2.19 Å (5 O)", "Bader_charge_e": 0.58}]}, "end_over_the_start_eV": {"r²SCAN": 0.64, "HSE06": 0.68, "DD-PBE0": 0.68, "HISS": 0.72, "HSE06, relaxed": 0.68}, "barrier_eV": {"r²SCAN": 1.02, "HSE06": 1.06, "DD-PBE0": 1.06, "HISS": 1.09, "HSE06, relaxed": 1.06}, "barrier's_range_across_methods": {"eV": 0.07, "percent_of_their_mean": 6}, "zero-point_change_eV": 0.01, "other_saddles_that_slow_it": [{"over_r²SCAN's_highest_eV": {"r²SCAN": -0.07, "HSE06": -0.07, "DD-PBE0": -0.07, "HISS": -0.03}, "imaginary_wavenumber_cm⁻¹": 85, "zero-point_change_eV": 0.0, "prefactor_THz": {"100 °C": 11.0, "250 °C": 15.0, "400 °C": 19.0}}], "rates": {"100 °C": {"prefactor_THz": 15.0, "log10_of_the_rate_per_second": {"r²SCAN": -0.7, "HSE06": -1.2, "DD-PBE0": -1.2, "HISS": -1.8, "HSE06, relaxed": -1.3}, "range_in_decades": 1.0, "H's_rate_over_D's": 0.7}, "250 °C": {"prefactor_THz": 22.0, "log10_of_the_rate_per_second": {"r²SCAN": 3.3, "HSE06": 3.0, "DD-PBE0": 3.0, "HISS": 2.6, "HSE06, relaxed": 3.0}, "range_in_decades": 0.8, "H's_rate_over_D's": 0.7}, "400 °C": {"prefactor_THz": 28.0, "log10_of_the_rate_per_second": {"r²SCAN": 5.6, "HSE06": 5.3, "DD-PBE0": 5.3, "HISS": 5.0, "HSE06, relaxed": 5.3}, "range_in_decades": 0.6, "H's_rate_over_D's": 0.8}}, "notes": ["Its rates, and H's over D's (in r²SCAN), count the other saddle given too, while the barrier and the prefactor beside them are those of r²SCAN's highest alone. A height over it is from single points at both saddles, as the search left them, with spin tested only at a narrow gap. Relaxed HSE06 takes HSE06's."]}], "notes": ["It also shifts to and from a neighbouring place, over less than 0.2 eV and with too low a barrier back to count as a hop."]}, {"charge": "−1", "start": {"hydrogen_is": "H on metal", "hydrogen": [{"nearest_O_Å": 2.561, "its_metals": "Zn at 1.64 Å (3 O), In at 2.18 Å (5 O)", "Bader_charge_e": -0.45}]}, "search": "22 relaxations at neighbouring places, 15 NEBs and 22 saddles", "ionising": "It can give electrons to the conduction band, as it becomes a hydroxyl. In r²SCAN the lowest such way found has its top 1.01 eV over the start. That is only an upper bound, and has no rate, since the band lies well over its true edge at this k-point.", "hops": [{"hop": "H moves among the metals", "saddles_on_the_way": 1, "H_moves_Å": [1.65], "film's_change": {"furthest_move": "Zn by 1.09 Å", "move_over_0.5_Å": "1 Zn", "bonds_made": "1 Zn–O"}, "saddle": {"its_unstable_mode_moves_most": "H", "hydrogen": [{"nearest_O_Å": 2.455, "its_metals": "Zn at 1.89 Å (4 O), In at 2.02 Å (5 O)", "Bader_charge_e": -0.48}], "atoms_within_3.5_Å_of_the_moving_H_xyz": "H 0.00 0.00 0.00; Zn 0.50 -1.36 1.21; In 1.71 0.94 -0.54; O 2.23 -0.53 0.87; O -1.43 -0.94 1.93; O 0.25 1.28 -2.23; Zn -0.05 2.22 1.66; Zn -1.11 -2.34 -1.07; O -2.88 0.72 -0.79; O -1.14 -1.16 -2.62; O 1.48 2.62 0.69; O 0.42 -3.06 0.17; Zn -2.96 -0.50 0.80; Zn 0.86 -0.57 -3.02; In -1.77 0.88 -2.56; O 2.69 -0.16 -2.08", "imaginary_wavenumber_cm⁻¹": 162}, "end": {"hydrogen_is": "H on metal", "hydrogen": [{"nearest_O_Å": 2.557, "its_metals": "Zn at 1.68 Å (3 O), Zn at 1.84 Å (4 O)", "Bader_charge_e": -0.45}]}, "end_over_the_start_eV": {"r²SCAN": 0.05, "HSE06": 0.11, "DD-PBE0": 0.11, "HISS": 0.16, "HSE06, relaxed": 0.11}, "barrier_eV": {"r²SCAN": 0.38, "HSE06": 0.38, "DD-PBE0": 0.38, "HISS": 0.39, "HSE06, relaxed": 0.38}, "barrier's_range_across_methods": {"eV": 0.01, "percent_of_their_mean": 3}, "zero-point_change_eV": -0.04, "rates": {"100 °C": {"prefactor_THz": 55.0, "log10_of_the_rate_per_second": {"r²SCAN": 8.6, "HSE06": 8.6, "DD-PBE0": 8.6, "HISS": 8.5, "HSE06, relaxed": 8.7}, "range_in_decades": 0.2, "H's_rate_over_D's": 1.5}, "250 °C": {"prefactor_THz": 46.0, "log10_of_the_rate_per_second": {"r²SCAN": 10.0, "HSE06": 10.0, "DD-PBE0": 10.0, "HISS": 9.9, "HSE06, relaxed": 10.0}, "range_in_decades": 0.1, "H's_rate_over_D's": 1.3}, "400 °C": {"prefactor_THz": 42.0, "log10_of_the_rate_per_second": {"r²SCAN": 10.8, "HSE06": 10.8, "DD-PBE0": 10.8, "HISS": 10.7, "HSE06, relaxed": 10.8}, "range_in_decades": 0.1, "H's_rate_over_D's": 1.3}}}, {"hop": "H moves among the metals", "saddles_on_the_way": 1, "H_moves_Å": [3.86], "film's_change": {"furthest_move": "Zn by 0.86 Å", "move_over_0.5_Å": "1 Zn"}, "saddle": {"its_unstable_mode_moves_most": "H", "hydrogen": [{"nearest_O_Å": 2.341, "its_metals": "In at 2.05 Å (5 O), Zn at 2.05 Å (3 O), Zn at 2.20 Å (4 O)", "Bader_charge_e": -0.45}], "atoms_within_3.5_Å_of_the_moving_H_xyz": "H 0.00 0.00 0.00; In -0.67 -0.93 -1.70; Zn 0.71 0.11 1.92; Zn -0.24 2.18 0.04; O 1.50 -0.74 -1.63; O -0.77 1.35 1.77; O -2.10 -1.29 -0.15; In -2.54 0.54 0.89; O 2.43 0.66 1.30; O -2.05 2.00 -0.80; O 1.22 2.51 -1.05; In 3.02 -0.80 -0.05; Zn 2.08 1.07 -2.08; Zn -2.07 -2.42 1.44", "imaginary_wavenumber_cm⁻¹": 406}, "end": {"hydrogen_is": "H on metal", "hydrogen": [{"nearest_O_Å": 2.409, "its_metals": "In at 1.78 Å (5 O)", "Bader_charge_e": -0.41}]}, "end_over_the_start_eV": {"r²SCAN": -0.16, "HSE06": -0.19, "DD-PBE0": -0.19, "HISS": -0.18, "HSE06, relaxed": -0.19}, "barrier_eV": {"r²SCAN": 0.78, "HSE06": 0.79, "DD-PBE0": 0.8, "HISS": 0.91, "HSE06, relaxed": 0.8}, "barrier's_range_across_methods": {"eV": 0.13, "percent_of_their_mean": 16}, "zero-point_change_eV": -0.07, "rates": {"100 °C": {"prefactor_THz": 43.0, "log10_of_the_rate_per_second": {"r²SCAN": 3.1, "HSE06": 3.0, "DD-PBE0": 2.9, "HISS": 1.4, "HSE06, relaxed": 2.8}, "range_in_decades": 1.7, "H's_rate_over_D's": 1.8}, "250 °C": {"prefactor_THz": 30.0, "log10_of_the_rate_per_second": {"r²SCAN": 6.0, "HSE06": 5.9, "DD-PBE0": 5.8, "HISS": 4.7, "HSE06, relaxed": 5.8}, "range_in_decades": 1.2, "H's_rate_over_D's": 1.6}, "400 °C": {"prefactor_THz": 26.0, "log10_of_the_rate_per_second": {"r²SCAN": 7.6, "HSE06": 7.5, "DD-PBE0": 7.4, "HISS": 6.6, "HSE06, relaxed": 7.4}, "range_in_decades": 1.0, "H's_rate_over_D's": 1.5}}}]}], "note_on_the_runs": "A run of rough relaxations has up to four, with the time of all and the steps of the longest.", "run_times": ["rough r²SCAN relaxations of a search, in our DFT code, 12 runs (157 atoms): 59 to 344 s each on 8 vCPUs (AMD EPYC).", "rough r²SCAN bands, with their saddles and descents, in our DFT code, 82 runs (157 atoms): 97 to 2,806 s each on 8 vCPUs (AMD EPYC, Intel Xeon).", "rough r²SCAN relaxations of a search, in our DFT code, 4 runs (157 atoms): 123 to 639 s each on 4 vCPUs (AMD EPYC, Intel Xeon).", "r²SCAN saddle search and single point, in our DFT code, 6 runs (157 atoms): 166 to 421 s each on 8 vCPUs (AMD EPYC, Intel Xeon).", "single points in HSE06, DD-PBE0, HISS, with the search for lower states, in our DFT code, 10 runs (157 atoms): 37 to 51 s each on one H100.", "HSE06 saddle search and single point, in our DFT code, 5 runs (157 atoms): 27 to 34 s each on one H100.", "r²SCAN relaxation and single point, in our DFT code, 5 runs (157 atoms): 131 to 302 s each on 8 vCPUs (AMD EPYC, Intel Xeon).", "HSE06 relaxation and single point, in our DFT code, 5 runs (157 atoms): 21 to 22 s each on one H100.", "the whole cell's rough r²SCAN force constants, by finite differences, in our DFT code, 10 runs (157 atoms): 160 to 206 s each on one H100.", "single points in r²SCAN, HSE06, DD-PBE0, HISS, with the search for lower states, in our DFT code, 5 runs (157 atoms): 37 to 62 s each on one H100."]}